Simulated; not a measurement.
{"formula": "LiF", "space_group": "Fm-3m", "property": "the elastic constants, and the bulk, shear and Young's moduli", "method": {"name": "small strains, starting from the crystal as relaxed in optB88-vdW", "program": "VASP 6.6.1", "run_in": "optB88-vdW", "as_run": ["VASP strained the relaxed crystal, in optB88-vdW."], "in_general": "The cell is strained slightly along each independent direction, its atoms are relaxed, and the elastic constants are read from the stresses, in the ground state's own method and magnetic order. The moduli are Hill's means for a dense polycrystal at 0 K. They say how a perfect crystal gives at first, and nothing of when it yields or breaks. Our DFT code, VASP or ABINIT gives the forces and stresses, and our own scripts fit the constants to them. Outside our DFT code they also relax the atoms, and they correct VASP's stress for its cutoff."}, "notes": ["VASP strained the relaxed crystal, in optB88-vdW."], "values": {"bulk_modulus_in_GPa": 72, "shear_modulus_in_GPa": 53, "Young's_modulus_in_GPa": 128}, "structure": {"cell": {"a": 4.025}, "sites": [["Li", "4a", 0, 0, 0], ["F", "4b", 0.5, 0.5, 0.5]], "relaxed_in": "optB88-vdW", "starting_structure": "a measured one from the Crystallography Open Database"}, "notes_on_the_results": {"notes": ["Elastic constants in GPa (atoms relaxed under strains of about 1%): C₁₁ = 127, C₁₂ = 44.9, C₄₄ = 63.5.", "A polycrystal, by Hill's mean: bulk modulus 72.3 GPa, shear modulus 53.3 GPa, Young's modulus 128 GPa, Poisson's ratio 0.20."]}, "run_times": {"this_calculation": ["The learned potential PET-OMat, finite-difference Hessian to precondition DFT's relaxation, 2 runs (2 atoms): 1 s each on 4 vCPUs (AMD EPYC).", "VASP, optB88-vdW relaxation in a fixed cell for the elastic constants, 2 runs (2 atoms, 10×10×10 k-mesh, 1 step): 10 to 13 s each on 16 vCPUs (AMD EPYC).", "Together these used 6.3 vCPU-minutes."]}}